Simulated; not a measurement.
{"formula": "La11Au4In9", "space_group": "Cmmm", "property": "orbital make-up of the electronic states", "method": {"name": "r²SCAN, with Löwdin's projections of the states", "program": "our DFT code", "known_error": "In our tests on 61 crystals, our DFT code and VASP agreed within 0.05 eV on a centre and 1 point on a share nine times in ten, but another choice of orbitals often changes a share by 10 to 60% of itself, and typically moves a centre by 0.1 eV, or by 0.3 for an early metal's d and 0.7 for a metal's p."}, "notes": ["Our DFT code projects the states on free atoms' orbitals, made orthogonal by Löwdin's method, and our own script averages over energy, so counts and shares are approximate.", "A shell's centre is the mean energy of the middle 80% of its filled states, over all its element's atoms, and its marks are the means around their 10% and 90% points. Its count includes its share of the bonds, so a formally empty shell has one too.", "Energies are from the Fermi level, and states are counted down to −12 eV, or −17 for La 5d, In 5s and In 5p. A shell may have gaps between its marks, so its centre is a mean and needn't be a level. Weight in a distant band can pull a mark far out, and the centre too.", "Densities of states are of both spins, and are converged to about 5%, except beside narrow peaks and in dips. Those at the Fermi level are averaged over about 0.1 eV, so beside a steep edge they take in its tail.", "The rest of the states lies in shells that aren't named, such as most elements' outer s, or in no orbital, as between the atoms. Most metals' empty p shells aren't projected on, so their neighbours' counts and shares take in part of that weight.", "The d shell of La is wide enough to take in part of the neighbours' states, so its weight in the filled states and at the Fermi level can be too high.", "The f shell of La is empty in the free atom, so its count is mixed in from other states, and its weight in the filled states and at the Fermi level depends much on the projection.", "These states are calculated without spin–orbit coupling, which would split Au 5d and In 5p."], "values": {"filled_shells": {"La 5d": {"electrons_per_atom": 2.2, "centre_eV": -2.08, "lower_mark_eV": -5.6, "upper_mark_eV": -0.3}, "La 4f": {"electrons_per_atom": 0.2, "centre_eV": -1.45, "lower_mark_eV": -5.0, "upper_mark_eV": -0.2}, "Au 5d": {"electrons_per_atom": 9.5, "centre_eV": -5.23, "lower_mark_eV": -5.8, "upper_mark_eV": -4.6}, "In 5s": {"electrons_per_atom": 1.2, "centre_eV": -5.43, "lower_mark_eV": -6.7, "upper_mark_eV": -3.1}, "In 5p": {"electrons_per_atom": 2.1, "centre_eV": -1.68, "lower_mark_eV": -4.7, "upper_mark_eV": -0.5}}, "states_at_the_fermi_level_per_eV_per_atom": 0.67, "mean_states_per_eV_per_atom_in_ranges_from_the_fermi_level": {"−1.5 to 0 eV": 0.7, "−0.3 to 0 eV": 0.63, "0 to 0.3 eV": 0.63, "0 to 1.5 eV": 1.02}, "shares_at_the_fermi_level_percent": {"La 5d": 60, "In 5p": 21, "La 4f": 7, "In 5s": 2, "Au 5d": 2, "the rest": 8}, "states_at_the_fermi_level_per_eV_per_atom_of_its_element": {"La 5d": 0.88, "La 4f": 0.11, "Au 5d": 0.069, "In 5s": 0.035, "In 5p": 0.38}}, "structure": {"cell": {"a": 15.275, "b": 22.991, "c": 3.948}, "sites": [["La", "2a", 0, 0, 0], ["La", "4g", 0.3056, 0, 0], ["La", "4i", 0, 0.162, 0], ["La", "4i", 0, 0.3707, 0], ["La", "8p", 0.2384, 0.1756, 0], ["Au", "8q", 0.1531, 0.3991, 0.5], ["In", "2c", 0.5, 0, 0.5], ["In", "8q", 0.1016, 0.2643, 0.5], ["In", "8q", 0.1458, 0.0711, 0.5]], "relaxed_in": "r²SCAN", "starting_structure": "a calculated one from the Alexandria database"}, "ground_state": {"method": "r²SCAN", "program": "our DFT code", "energy_above_hull_meV_per_atom": 0, "magnetic_order": "none"}, "notes_on_the_results": {"notes": ["Within 1.5 eV of the Fermi level the density of states, per eV and atom and averaged over about 0.1 eV, is highest (2.00) at the upper end of that range. Within 1.5 eV of the Fermi level it is lowest (0.61) at +0.25 eV."]}, "run_times": {"this_property": ["Our DFT code, r²SCAN single point with density of states (24 atoms, 81 k-points, 612-point k-mesh for the density of states): 1.9 min on 16 vCPUs (AMD EPYC)."]}}